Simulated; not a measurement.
{"formula": "TlCoMnS3", "space_group": "P2_1/m", "property": "magnetic ground state among collinear orders", "method": {"name": "r²SCAN", "program": "dft", "known_error": "On insulators without a U in our tests, it told rightly whether a magnet has a net moment or is an antiferromagnet in 124 of 135, missed measured ordered moments by 0.4 μB on average, and gave an order to 9 of 22 that really have none. Its competing phases and elements may have used any of our builds. Put on one zero, their energies agreed within 0.13 meV per atom in nine of ten, but about one magnetic run in fifty ended in another state."}, "notes": ["The moments are spins alone, and a site's is that within a sphere whose radius is about 0.4 of its atom's shortest bond.", "A label such as S1 counts that element's sites, in the structure's order.", "The values with spin–orbit coupling rest on a further run, with no atom moved and the spins started along c. All the others leave it out.", "The ground state's two gaps alone don't show whether spin–orbit coupling has inverted the bands.", "r²SCAN's large moments can open a gap in a chalcogenide or pnictide of Fe, Co or Ni that is really a metal, as FeSe is, though a real gap may also be over twice as wide."], "caution": "Some of these results are doubtful; see the notes after them.", "structure": {"cell": {"a": 7.28, "b": 3.504, "c": 10.87, "beta": 105.1}, "sites": [["Tl", "2e", -0.01, 0.25, 0.2026], ["Co", "2e", 0.4929, 0.25, 0.9006], ["Mn", "2e", 0.5203, 0.25, 0.3771], ["S", "2e", 0.3172, 0.25, 0.6974], ["S", "2e", 0.3071, 0.25, 0.0378], ["S", "2e", 0.6931, 0.25, 0.6053]], "relaxed_in": "r²SCAN", "starting_structure": "a calculated one from the Alexandria database"}, "values": {"magnetic_order": "antiferromagnetic", "kind_of_order_is_decided_in_this_method": true, "net_moment_μB_per_formula_unit": 0.0, "site_moments_μB": {"Co": [2.08, -2.08], "Mn": [3.62, -3.62], "S1": [0.11, -0.11], "S2": [0.04, -0.04], "S3": [0.1, -0.1]}, "with_spin_orbit": {"sizes_of_spin_moments_μB": {"Co": 2.08, "Mn": 3.62}}, "without_it_on_the_same_k_points": {"sizes_of_spin_moments_μB": {"Co": 2.08, "Mn": 3.62}}, "list_of_orders": [{"order": "the ground state's order (spins opposed in all of the Co–Co pairs at 2.76 Å, all of the Mn–Mn pairs at 3.27 Å, all of the Co–Mn pairs at 3.47 Å and half of the Mn–Mn pairs at 7.01 Å)", "energy_meV_per_magnetic_atom": -183}, {"order": "spins opposed in all of the Co–Co pairs at 2.76 Å, all of the Mn–Mn pairs at 3.27 Å, all of the Co–Mn pairs at 3.47 Å and none of the Mn–Mn pairs at 7.01 Å", "energy_meV_per_magnetic_atom": -179}, {"order": "spins opposed in half of the Co–Co pairs at 2.76 Å, half of the Mn–Mn pairs at 3.27 Å, half of the Co–Mn pairs at 3.47 Å and 1/4 of the Mn–Mn pairs at 7.01 Å", "energy_meV_per_magnetic_atom": -143}, {"order": "Co opposed to Mn (spins opposed in none of the Co–Co pairs at 2.76 Å, none of the Mn–Mn pairs at 3.27 Å, all of the Co–Mn pairs at 3.47 Å and none of the Mn–Mn pairs at 7.01 Å)", "energy_meV_per_magnetic_atom": -60}, {"order": "parallel spins", "energy_meV_per_magnetic_atom": 0}]}, "ground_state": {"method": "r²SCAN", "program": "dft", "energy_above_hull_meV_per_atom": 56}, "notes_on_the_results": {"notes": ["By their coarse meshes of k-points, the list's energies can be several meV off.", "The crystal's relaxation moved far from the starting structure.", "Spins are opposed in all of the Co–Co pairs at 2.76 Å and in all of the Mn–Mn pairs at 3.27 Å. The spins form alternating (1 0 −2) layers, 2.2 to 2.6 Å apart.", "This is the lowest state found from 43 collinear starts. The list's distances and energies, per Co or Mn atom, are from rougher runs with fewer k-points, on one structure close to the final one. With the two compared states relaxed and with the full k-points, this state lies 154 meV per Co or Mn atom below parallel spins. The list leaves out further states, from −142 up."]}}